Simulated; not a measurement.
{"formula": "C", "space_group": "R-3m", "property": "Seebeck coefficient against doping and temperature", "of": {"carriers": "electrons"}, "method": {"name": "Boltzmann equation at a constant relaxation time, on r²SCAN's bands with spin–orbit coupling and without rVV10", "program": "The DFT code and BoltzTraP2 26.3.1", "known_error": "In our tests on six undoped semimetals at 300 K, it had the wrong sign in four, and missed the measured coefficients by 9 to 177 μV/K. In later tests with the DFT code on ScAs and WSi₂, whose bands overlap by over 1 eV, it had the right signs, and missed their small coefficients by up to 7 μV/K. In our tests on 18 doped crystals with gaps under 1 eV in r²SCAN, it missed 76 measured coefficients by 24 μV/K in the median, and nine in ten by under 100."}, "notes": ["BoltzTraP2 interpolated the bands from 318 k-points that symmetry leaves distinct, and misses further points near the edges by about 6 meV.", "Each mass is that of one parabolic band with as many electrons and the same conductivity or Seebeck coefficient. Those are of the electrons alone, and count the undoped crystal's own among them.", "The values without an axis are for grains of all orientations side by side.", "While one sign of carrier conducts, the coefficient depends on how the relaxation time changes with energy, and not on its length. The second set of values has scattering in proportion to the density of states, which in doped crystals missed measurements by more, nearly always falling short, and sometimes had the wrong sign. Among undoped semimetals it had the measured sign in CoSi, NbP, NbAs, TaAs and ScAs, but on r²SCAN's bands not in Fe₂VAl.", "Doping only moves the Fermi level in the static crystal's bands, which is crude at 10²¹ per cm³. Phonon drag and polarons are left out, and whether the crystal can be so doped or so heated isn't calculated."], "caution": "Some of these results are doubtful; see the notes after them.", "values": {"net_doping_per_cm3": [1e+18, 1e+19, 1e+20, 1e+21], "seebeck_coefficient_microvolt_per_K": {"300 K": [-5, -15, -53, null], "600 K": [-5, -11, -51, null], "900 K": [-3, -7, -42, null]}, "seebeck_coefficient_with_scattering_by_density_of_states_microvolt_per_K": {"300 K": [-28, -40, -58, null], "600 K": [-21, -27, -52, null], "900 K": [-15, -17, -36, null]}, "seebeck_coefficient_by_axis_microvolt_per_K": {"a": {"300 K": [-6, -16, -53, null], "600 K": [-5, -11, -52, null], "900 K": [-4, -8, -42, null]}, "c": {"300 K": [12, 4, -46, null], "600 K": [19, 12, -39, null], "900 K": [25, 21, -19, null]}}, "conductivity_over_relaxation_time_1e18_per_ohm_m_s": {"300 K": [17, 17, 27, null], "600 K": [26, 26, 31, null], "900 K": [33, 33, 36, null]}, "conductivity_over_relaxation_time_by_axis_1e18_per_ohm_m_s": {"a": {"300 K": [25, 25, 40, null], "600 K": [38, 38, 46, null], "900 K": [48, 48, 53, null]}, "c": {"300 K": [1.6, 1.5, 2.1, null], "600 K": [2.2, 2.2, 2.5, null], "900 K": [2.9, 2.9, 2.9, null]}}, "undoped_seebeck_coefficient_microvolt_per_K": {"300 K": -4, "600 K": -4, "900 K": -3}, "undoped_seebeck_coefficient_with_scattering_by_density_of_states_microvolt_per_K": {"300 K": -27, "600 K": -21, "900 K": -14}, "undoped_seebeck_coefficient_by_axis_microvolt_per_K": {"a": {"300 K": -5, "600 K": -5, "900 K": -3}, "c": {"300 K": 13, "600 K": 19, "900 K": 26}}, "undoped_conductivity_over_relaxation_time_1e18_per_ohm_m_s": {"300 K": 17, "600 K": 26, "900 K": 33}, "undoped_conductivity_over_relaxation_time_by_axis_1e18_per_ohm_m_s": {"a": {"300 K": 25, "600 K": 38, "900 K": 48}, "c": {"300 K": 1.6, "600 K": 2.2, "900 K": 2.9}}, "undoped_carriers_of_each_sign_per_cm3": {"300 K": 3.2e+19, "600 K": 5.6e+19, "900 K": 8.1e+19}, "fermi_level_above_the_conduction_band_bottom_eV": {"300 K": [0.03, 0.04, 0.1, null], "600 K": [0.04, 0.04, 0.11, null], "900 K": [0.04, 0.05, 0.11, null]}, "conductivity_mass_in_electron_masses": {"300 K": [0.099, 0.1, 0.11, null], "600 K": [0.11, 0.11, 0.12, null], "900 K": [0.13, 0.13, 0.14, null]}, "seebeck_mass_in_electron_masses": {"300 K": [0.65, 0.64, 0.5, null], "600 K": [0.5, 0.49, 0.43, null], "900 K": [0.44, 0.43, 0.41, null]}, "highest_power_factor_over_relaxation_time_1e10_W_per_m_K2_s": {"300 K": 7.8, "600 K": 13, "900 K": 25}, "doping_at_that_power_factor_per_cm3": {"300 K": 1e+20, "600 K": 9e+20, "900 K": 9e+20}, "seebeck_coefficient_at_that_power_factor_microvolt_per_K": {"300 K": -54, "600 K": -36, "900 K": -49}, "overlap_of_these_bands_eV": 0.05}, "structure": {"cell": {"a": 2.455, "c": 20.621}, "sites": [["C", "6c", 0, 0, 0.0811], ["C", "6c", 0, 0, 0.2523]], "relaxed_in": "r²SCAN+rVV10", "starting_structure": "a calculated one from the Materials Project"}, "ground_state": {"method": "r²SCAN+rVV10", "program": "dft", "energy_above_hull_meV_per_atom": 6, "magnetic_order": "none"}, "notes_on_the_results": {"notes": ["The undoped crystal's own electrons and holes change the coefficient by 10 μV/K or more up to 10²⁰ per cm³ at 300 K, up to 10²⁰ at 600 K and up to 10²⁰ at 900 K, and the second set's often at heavier doping and lower temperature too. Those values hang on the overlap, and on giving electrons and holes the same relaxation time. r²SCAN can close a real gap. HSE06 gives these bands no gap.", "The bands have an overlap of 0.05 eV, against an overlap of 0.06 eV without spin–orbit coupling. A narrow gap or an overlap can change much with the method, and these results with it.", "Within 0.3 eV of their bottom, the conduction bands have minima at a point near k = (0.33, 0.32, 1.36) (6 valleys). Here k is in the reciprocal axes of the conventional cell. Valleys with a barrier of under 15 meV between them count as one.", "If the real crystal has a gap, even HSE06 may leave it too narrow or closed, since the structure was relaxed without one, which can move the bonds that set it.", "The undoped values hang on the overlap, and the coefficient above all on the assumption that electrons and holes have the same relaxation time.", "A null Seebeck coefficient at one doping is where the Fermi level would lie over 0.5 eV beyond the overlap, which wasn't calculated.", "The highest power factor is sought among the dopings of 10¹⁷ to 10²¹ per cm³ that give the coefficient the carriers' own sign, and leave the Fermi level within 0.5 eV of the overlap. At 300, 600 and 900 K its coefficient is under 100 μV/K in size, so the carriers' own conduction of heat would leave a poor thermoelectric.", "The remaining notes are on the crystal's structure and ground state.", "The crystal's relaxation moved far from the starting structure.", "Another structure of this formula, a measured one (COD 1200018) in space group R-3m too but with its atoms arranged differently, lies 6 meV per atom below the crystal.", "The ground state's bands, in r²SCAN+rVV10, touch or overlap only slightly, and that functional can close a real gap."]}, "run_times": {"this_property": ["r²SCAN single point, 2 runs (4 atoms): 4 s (338 k-points) and 5 s (1,323 k-points) on 4 vCPUs (AMD EPYC).", "r²SCAN single point with band energies, 4 runs (4 atoms, 722 k-points): from 4 s (bands at 10 k-points) to 6 s (bands at 339 k-points) on 4 vCPUs (AMD EPYC), summing to 18 s.", "r²SCAN single point with band energies (4 atoms, 722 k-points, bands at 1,918 k-points): 6 s on 16 vCPUs (AMD EPYC).", "r²SCAN+SOC single point with band energies, 3 runs (4 atoms, 675 k-points): from 7 s (bands at 132 k-points) to 9 s (bands at 140 k-points) on 4 vCPUs (AMD EPYC), summing to 23 s.", "BoltzTraP2, band interpolation and Boltzmann transport (4 atoms, 4 bands, 318 irreducible k-points): 11 s on 4 vCPUs (AMD EPYC).", "BoltzTraP2, band interpolation and search for valleys (4 atoms, 4 bands, 318 irreducible k-points): 12 s on 4 vCPUs (AMD EPYC).", "Together these used 6.5 vCPU-minutes."]}}